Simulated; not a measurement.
{"formula": "K3Ce2PaTe6", "space_group": "C2/m", "property": "Bader charges", "method": {"name": "r²SCAN+rVV10, with Bader's analysis of the density", "program": "our DFT code", "known_error": "In our tests on over 100 crystals, our DFT code's and VASP's mean charges of an element differed by 0.01 e in the median, and by about 0.3 e at most, in perchlorates, where our DFT code's match a calculation with all the electrons."}, "notes": ["A Bader charge is not an oxidation state: in a salt it's usually smaller, and in an alloy it also counts how the atoms share the space.", "Our own script averages the atoms' charges, and gives any maximum of the density on a bond between two like atoms of a non-metal or metalloid to those atoms.", "Electrons between the atoms, as in an electride, count as an atom's unless the density has a maximum there.", "The values leave out spin–orbit coupling.", "The remaining notes are on the crystal's structure and ground state.", "Few compounds of Pa have been made, so a missing competing phase is likelier than usual.", "r²SCAN leaves the 4f electron of trivalent Ce at the Fermi level, which can make an insulator a metal. A partly filled 4f shell has several states in r²SCAN, and a calculation can end in one that is up to 0.1 eV per atom above the lowest.", "A partly filled 5f shell has several states in r²SCAN, and a calculation can end in one that is up to 0.1 eV per atom above the lowest, with another gap and another ranking of the magnetic orders. In our tests, r²SCAN's volumes for metals with moments on uranium, plutonium or americium ran from 6% too small to 15% too large.", "The ground state's moments on protactinium are the spins alone, without the orbital moments that spin–orbit coupling brings. The real moments on protactinium, and their order, may be quite different, and in many such metals they vanish.", "DFT can miss strong correlation in the 5f bands of protactinium, so the real states at the Fermi level may be quite different.", "r²SCAN+rVV10 can give a metal moments that are too large, or that the real one lacks, and can choose the wrong order."], "caution": "The crystal's structure or ground state is in some doubt; see the notes after the results.", "values": {"mean_charges_e": {"K": 0.79, "Ce": 1.68, "Pa": 1.86, "Te": -1.27}, "mean_basin_volumes_Å3": {"K": 22.4, "Ce": 23.4, "Pa": 24.7, "Te": 51.6}}, "structure": {"cell": {"a": 7.995, "b": 13.852, "c": 8.522, "beta": 108.21}, "sites": [["K", "2a", 0, 0, 0], ["K", "4g", 0, 0.3312, 0], ["Ce", "4h", 0, 0.1658, 0.5], ["Pa", "2d", 0, 0.5, 0.5], ["Te", "4i", 0.247, 0, 0.72], ["Te", "8j", 0.2363, 0.3362, 0.7188]], "relaxed_in": "r²SCAN+rVV10", "starting_structure": "a calculated one from the Alexandria database"}, "ground_state": {"method": "r²SCAN+rVV10", "program": "our DFT code", "energy_above_hull_meV_per_atom": 13, "magnetic_order": "ferromagnetic", "kind_of_order_is_decided_in_this_method": false}, "notes_on_the_results": {"notes": ["The remaining notes are on the crystal's structure and ground state.", "The magnetic order is undecided, since an order that lay near or below parallel spins in rougher runs has no final run on this structure.", "A distortion to a lower symmetry shifts atoms by up to 0.01 Å, which is averaged out in the structure that is given."]}, "run_times": {"this_property": ["Our DFT code, r²SCAN+rVV10 single point with Bader charges, with its SCF unconverged (24 atoms, 108 k-points, spin-polarised): 32 min on 16 vCPUs (Intel Xeon).", "Our DFT code, r²SCAN+rVV10 single point with Bader charges (24 atoms, 108 k-points, spin-polarised): 81 min on 32 vCPUs (Intel Xeon).", "Together these used 52 vCPU-hours."]}}